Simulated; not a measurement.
{"formula": "K3SmAc2S6", "space_group": "C2/m", "property": "relaxed structure and formation energy", "method": {"name": "r²SCAN+rVV10", "program": "our DFT code", "known_error": "On compounds with a large volume per atom in our tests, it missed measured formation enthalpies by 0.06 eV per atom and volumes by 1.7% on average."}, "notes": ["A learned potential took the relaxation's first steps, and DFT finished it. No distortion of lower symmetry was looked for, except any that an order of spins or orbitals brings, so the crystal may be unstable against one.", "The values with spin–orbit coupling rest on a further run, with no atom moved. All the others leave it out. In our tests on six compounds, our DFT code and VASP differed by 0.01 eV per atom on average in the coupling's effect on the formation energy.", "The hull is built from a list of measured and predicted phases of these elements, in the same method. Most of those were relaxed by a learned potential and then loosely by DFT, which in a few left the potential's cell as it was.", "A label such as K1 counts that element's sites, in the structure's order.", "The formation energy is relative to bcc K, rhombohedral Sm, fcc Ac and orthorhombic S₈.", "Our list of phases has no other structure of this formula, so none was compared.", "Sm is calculated as trivalent, with its 4f electrons held in the core, so their moment and levels are left out. Its PAW file is pslibrary's, regenerated with an added f projector that was set by agreement with VASP.", "Holding 4f in the core leaves false steps in formation energy from one lanthanide to the next. The energy above the hull mostly cancels these steps. A frozen 4f shell overstates the lanthanides' contraction. In our r²SCAN tests against measured cells, insulators' volumes were typically 2% too large with Pr or Nd and 1 to 2% too small with Dy to Tm, against 0.5% too large with Y, La or Lu. Sm's empty 4f level may really lie below the conduction band, and narrow the gap.", "Actinium has no stable isotope, so this crystal is radioactive.", "The gap in r²SCAN+rVV10 is usually too narrow, unless a real 4f level lies inside it.", "Its values with spin–orbit coupling are our DFT code's without it, plus the changes that VASP finds in r²SCAN, since our DFT code can't add it with our PAW files that hold 4f electrons in the core."], "values": {"formation_energy_eV_per_atom": -2.175, "energy_above_hull_meV_per_atom": 12, "band_gap_eV": 2.93, "gap_is_direct": false, "least_direct_gap_eV": 3.02, "density_g_per_cm3": 4.31, "volume_Å3_per_atom": 29.36, "magnetic_order_without_4f_moments": "none", "formation_energy_with_spin_orbit_eV_per_atom": -2.162, "band_gap_with_spin_orbit_eV": 2.87, "least_direct_gap_with_spin_orbit_eV": 2.98, "dimensions_of_bonding": 3, "is_polar": false, "nearest_neighbours_Å": {"Sm–S": 2.83, "Ac–S": 2.97, "K–S": 3.18}, "neighbours": {"K1": "6 S (2 at 3.22 and 4 at 3.32 Å) [KS₆ octahedron, angles 81 to 99°]", "K2": "6 S at 3.18 to 3.35 Å [KS₆ octahedron, angles 80 to 98°]", "Sm": "6 S (2 at 2.83 and 4 at 2.87 Å) [SmS₆ octahedron, angles 83 to 97°]", "Ac": "6 S (3 at 2.97, 2 at 2.99 and 1 at 3.01 Å) [AcS₆ octahedron, angles 84 to 96°]", "S1": "1 Sm at 2.83 Å, 2 Ac at 2.97 Å and 3 K (2 at 3.19 and 1 at 3.35 Å)", "S2": "3 Ac (2 at 2.99 and 1 at 3.01 Å) and 3 K at 3.22 Å", "S3": "2 Sm at 2.87 Å, 1 Ac at 2.97 Å and 3 K (1 at 3.18 and 2 at 3.32 Å)"}, "lowest_mixture_of_other_formulas": [{"formula": "KAcS2", "space_group": "R-3m", "share_of_atoms": 0.667, "formation_energy_eV_per_atom": -2.193, "structure_is_by_analogy": true}, {"formula": "KSmS2", "space_group": "R-3m", "share_of_atoms": 0.333, "formation_energy_eV_per_atom": -2.176, "structure_is_from": "the Materials Project"}], "energy_above_that_mixture_meV_per_atom": 12}, "structure": {"cell": {"a": 19.17, "b": 4.307, "c": 8.841, "beta": 105.15}, "sites": [["K", "2a", 0, 0, 0], ["K", "4i", 0.3336, 0, 0.6667], ["Sm", "2c", 0, 0, 0.5], ["Ac", "4i", 0.3358, 0, 0.1718], ["S", "4i", 0.1531, 0, 0.5912], ["S", "4i", 0.1732, 0, 0.067], ["S", "4i", 0.4958, 0, 0.2833]], "relaxed_in": "r²SCAN+rVV10", "before_relaxation": {"source": "a calculated one from the Alexandria database", "space_group": "C2/m", "cell": {"a": 19.412, "b": 4.337, "c": 8.953, "beta": 105.69}, "sites": [["K", "2a", 0, 0, 0], ["K", "4i", 0.3344, 0, 0.6667], ["Sm", "2c", 0, 0, 0.5], ["Ac", "4i", 0.3354, 0, 0.1715], ["S", "4i", 0.1522, 0, 0.5939], ["S", "4i", 0.174, 0, 0.0643], ["S", "4i", 0.4946, 0, 0.285]]}}, "notes_on_the_results": {"notes": ["Through its 6 S, Sm shares edges with 2 Sm and 4 Ac. Through its 6 S, Ac shares edges with 2 Sm and 4 Ac. That count leaves out K.", "No moments survive from a start with parallel spins.", "The band gap is indirect, from Γ to the zone-boundary point k = (1, 0, 0). The least direct gap lies at the zone-boundary point k = (1, 0, 0). Here k is in the reciprocal axes of the conventional cell.", "In VASP's r²SCAN, the gap with spin–orbit coupling is 2.93 eV, against 2.99 eV without it."]}, "run_times": {"relaxation_and_ground_state": ["The learned potential PET-OMat, first guess at the structure, which DFT may not use (12 atoms): 7 s on 4 vCPUs (Intel Xeon).", "Our DFT code, r²SCAN+rVV10 single point (12 atoms, 36 k-points, spin-polarised): 65 s on 4 vCPUs (Intel Xeon).", "Our DFT code, r²SCAN+rVV10 single point (12 atoms, 135 k-points): 19 s on 16 vCPUs (Intel Xeon).", "Our DFT code, r²SCAN+rVV10 relaxation (12 atoms, 36 k-points, 6 steps): 52 s on 16 vCPUs (Intel Xeon).", "Our DFT code, r²SCAN+rVV10 single point with band energies, 2 runs (12 atoms, 36 k-points): 13 s (bands at 25 k-points) and 19 s (bands at 65 k-points) on 16 vCPUs (Intel Xeon)."]}}